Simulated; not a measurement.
{"formula": "C", "crystal": "diamond", "space_group": "Fd-3m", "property": "how much a point defect lowers the lattice thermal conductivity", "of": {"defect": "Sc on C's site", "site": "8a (0.125, 0.125, 0.125)", "charge": 0, "unpaired_electrons": 1, "masses_amu": {"Sc": 45.0, "C": 12.0}, "1e20_per_cm3_as_percent_of_the_atoms": 0.056}, "method": {"programs": "VASP 6.6.1, with our own scripts for the relaxations and force constants", "steps": ["The defect's spin and starting structure were taken from a separate search of ours in VASP, among several structures. By that search's energies in r²SCAN, set against HSE06's band edges, this is its stable charge for Fermi levels from 0.91 to 2.18 eV above the valence-band top, in a gap of 5.3 eV.", "The aim was to relax it in r²SCAN in supercells of 64 and 216 sites, and in HSE06 and PBEsol in 64, and to take its force constants from moving the nearby atoms by ±0.02 Å, for its scattering of phonons. The runs have a cutoff of 420 eV and one k-point, away from Γ, but for r²SCAN's relaxation in the small supercell, which has 4 symmetric ones."], "sites_in_the_supercells": {"small": 64, "large": 216}}, "no_result": "Its force constants in r²SCAN, in the small supercell, leave one distortion unstable, but relaxing along that gained under 1 meV. So either its well is too flat for these force constants to resolve, or the single k-point has softened it, and no harmonic scattering rates can be given.", "structure": {"host": {"cell_in_Å": {"r²SCAN": {"a": 3.561}, "HSE06": {"a": 3.543}, "PBEsol": {"a": 3.555}}, "sites_in_r²SCAN": [["C", "8a", 0.125, 0.125, 0.125]], "origin_choice": 2, "starting_structure": "a measured one from the Crystallography Open Database"}}, "run_times": ["r²SCAN relaxation in VASP, 2 runs (64 atoms): 392 to 536 s each on 32 vCPUs (AMD EPYC).", "r²SCAN relaxation in VASP, 2 runs (64 atoms): 56 to 67 s each on 16 vCPUs (AMD EPYC, Intel Xeon).", "r²SCAN force constants in VASP, 2 runs (64 atoms): 605 to 2,345 s each on 16 vCPUs (AMD EPYC, Intel Xeon).", "the change in the force constants, and the supercell's stability: 1 s on 4 vCPUs (AMD EPYC)."]}